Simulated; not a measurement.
{"formula": "Rh2Si", "space_group": "Pnma", "property": "an error bar on a formation energy", "method": {"name": "BEEF-vdW's ensemble, starting from the crystal as relaxed in r²SCAN", "program": "VASP 6.6.1", "settings": {"compare": "elements"}, "run_in": "BEEF-vdW", "as_run": ["Energies in BEEF-vdW, by VASP. Each spread is one standard deviation over its ensemble of functionals, with the structures and densities held.", "The crystal was relaxed again in BEEF-vdW, without spin, as its ground state had no moments, and its volume grew by 3.3%."], "by_quantity": ["formation energy: BEEF-vdW, with its ensemble's spread"], "in_general": "The crystal, its elements and competing phases are relaxed in BEEF-vdW, which has an ensemble of variants (Wellendorff et al., 2012). All variants are GGAs with the same dispersion, so their spread misses shared errors. Of our 124 nonmagnetic compounds, 65% had a measured enthalpy within one spread. BEEF-vdW's formation enthalpies averaged 0.18 eV per atom too shallow for insulators, 0.12 for carbides, nitrides and borides, and about right for intermetallics. VASP gives the energies, their parts, forces and stresses, and ASE makes the ensemble's members from the parts. Our own scripts step the structures to their minima, take differences between phases, and work out the members' spread and shares."}, "notes": ["Energies in BEEF-vdW, by VASP. Each spread is one standard deviation over its ensemble of functionals, with the structures and densities held.", "It wasn't set against any competing phase."], "structure": {"cell": {"a": 5.455, "b": 3.922, "c": 7.364}, "sites": [["Rh", "4c", 0.0269, 0.25, 0.1962], ["Rh", "4c", 0.1588, 0.25, 0.5697], ["Si", "4c", 0.2233, 0.25, 0.8935]], "relaxed_in": "r²SCAN", "starting_structure": "a calculated one from the Materials Project"}, "values": {"formation_energy_in_BEEF-vdW_in_eV_per_atom": -0.708, "spread_of_the_formation_energy_over_BEEF-vdW's_ensemble_in_eV_per_atom": 0.14}, "notes_on_the_results": {"notes": ["The crystal was relaxed again in BEEF-vdW, without spin, as its ground state had no moments, and its volume grew by 3.3%.", "Formation energy: −0.708 eV per atom, with a spread of 0.140, from fcc Rh (space group Fm-3m) and Si (space group Fd-3m)."], "on_the_method": {"uncertainty_of_the_calculation": {"formation energy": "0.14 eV per atom"}}}, "run_times": {"this_calculation": ["VASP, BEEF-vdW single point, 2 runs (12 atoms): 29 s (36 k-points, light settings) and 4.6 min (280 k-points) on 16 vCPUs.", "The learned potential PET-OMat, finite-difference Hessian to precondition DFT's relaxation (12 atoms): 12 s on 4 vCPUs (AMD EPYC).", "VASP, BEEF-vdW relaxation (12 atoms, 120 k-points, 4 steps): 3.8 min on 16 vCPUs (Intel Xeon).", "VASP, BEEF-vdW single point with its error ensemble, 3 runs: from 25 s (2 atoms, 8×8×8 k-mesh) to 3.5 min (12 atoms, 280 k-points) on 16 vCPUs (AMD EPYC), summing to 4.4 min.", "Together these used 3.5 vCPU-hours."]}}